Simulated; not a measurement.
{"formula": "CuMg2InS4", "space_group": "I-42m", "property": "point defect", "of": {"defect": "Ni on Mg's site"}, "method": {"name": "DD-RSH-CAM supercell at one k-point, with the atoms held where r²SCAN left them after a search in PBEsol, and corrected for its size", "program": "VASP 6.6.1, with our DFT code for the band gap and the permittivities, and pydefect 0.10.1 for the correction", "known_error": "Only four levels of V to Ni in semiconductors were checked, which were 0.5 eV from measured ones on average and up to 1.2."}, "notes": ["Charges from +2 to −2 were calculated, in a supercell of 48 atoms whose images lie 10.5 Å apart. There, at one mean-value k-point, away from Γ, VASP relaxed 23 defect structures with PBEsol, and then, with r²SCAN, the best at each charge that the defect held. A relaxation stops, often at its first step in the second functional, once it is predicted to gain under 4 meV more in the first or 8 meV in the second, and that gain is counted. One that runs out of steps may have up to 50 meV left. The size correction (after Kumagai and Oba) uses a static permittivity of 7.9 to 8.0 by axis.", "VASP then ran DD-RSH-CAM on six of the defect's structures and on the perfect cell, with the atoms held. Those are the states that were stable in r²SCAN or might become so, with any other spin that lay lowest in PBEsol but that neither of the two could hold, and the hybrid hasn't tested any other charge. The valence-band top is the perfect cell's highest level, moved by r²SCAN's step from its k-point to the true top, and the gap of 3.3 eV is DD-RSH-CAM's by our DFT code. DD-RSH-CAM's share of exact exchange falls from 100% at short range to 18% at long range, which is the inverse of the crystal's electronic permittivity, and is half way between at 0.4 Å. In our tests DD-RSH-CAM gives Cu₂O its measured gap, but makes those of CuCl, CuBr and CuI 0.5 to 0.8 eV too wide.", "Where Ni has a partly filled d or f shell, its levels are less sure, since its structures and spins come from semilocal functionals, and a hybrid too can misplace such a shell.", "An electron that might trap itself beside it wasn't sought. Only the nearest neighbours are listed, so longer bonds may be left out.", "The remaining notes are on the crystal's structure and ground state.", "r²SCAN puts Cu's and Ag's filled d levels too high, so such a compound's gap is typically 0.6 to 1.1 eV too narrow, and can close."], "caution": "Some of these results are doubtful; see the notes after them.", "values": {"host_band_gap_eV": 3.33, "stable_charges": [2, 0], "transition_levels": [{"charges": "+2/0", "above_valence_band_eV": 1.34, "below_conduction_band_eV": 1.99}]}, "structure": {"cell": {"a": 5.609, "c": 11.159}, "sites": [["Cu", "2a", 0, 0, 0], ["Mg", "4d", 0, 0.5, 0.25], ["In", "2b", 0, 0, 0.5], ["S", "8i", 0.2385, 0.2385, 0.1223]], "relaxed_in": "r²SCAN", "starting_structure": "a calculated one, made by putting other elements into a structure from the Materials Project or the Crystallography Open Database and relaxing it with the learned potential PET-OMat"}, "ground_state": {"method": "r²SCAN", "program": "our DFT code", "energy_above_hull_meV_per_atom": 28, "magnetic_order": "none"}, "notes_on_the_results": {"notes": ["As the Fermi level rises through the gap, the defect's charge goes from +2 to 0. (+2/0) lies 1.34 eV above the valence-band top and 1.99 eV below the conduction-band bottom. It takes more than one electron at once (negative U), and there the charge +1 lies 0.11 eV higher. No negative state was found to be stable in the gap.", "Counting from the valence-band top, the study from r²SCAN's energies, in HSE06's gap of 2.4 eV, has (+1/0) at 0.63 eV; (0/−1) at 2.07 eV. That puts (+1/0) 1.77 eV and (0/−1) 0.33 eV below HSE06's conduction-band bottom.", "At a charge of 0, with two unpaired electrons and 96% of the atoms' spin on one Ni, it has 4 S at 2.31 Å, where Mg had 4 S at 2.44 Å. At a charge of +2, with two unpaired electrons and 96% of the atoms' spin on one Ni and two Cu, it has 4 S at 2.23 Å, where Mg had 4 S at 2.44 Å.", "At a charge of +2, DD-RSH-CAM leaves a force of 1.9 eV/Å, net of any in the perfect cell, on an atom, so that state might gain up to some tenths of an eV by relaxing."]}, "run_times": {"this_property": ["Our DFT code, r²SCAN DFPT permittivity and Born charges with their ground state (8 atoms, 5×5×5 k-mesh, further k-points of its own for the field's response): 19 s on 16 vCPUs (AMD EPYC).", "Our DFT code, RPA@r²SCAN dielectric matrix at one q-point with its ground state (8 atoms, 4 k-points, 732 empty bands, 150 eV screening cutoff): 13 s on 16 vCPUs (AMD EPYC).", "Our DFT code, DD-RSH-CAM single point (8 atoms, 75 k-points): 32 s on 16 vCPUs (AMD EPYC).", "Our DFT code, r²SCAN single point (8 atoms, 75 k-points): 8 s on 4 vCPUs (AMD EPYC).", "Our DFT code, HSE06 single point (8 atoms, 75 k-points): 22 s on 16 vCPUs (AMD EPYC).", "Our DFT code, r²SCAN single point with band energies (8 atoms, 5×5×5 k-mesh, bands at 4 k-points): 8 s on 4 vCPUs (AMD EPYC).", "Our DFT code, r²SCAN DFPT Γ-point phonons, permittivity and Born charges with their ground state (8 atoms, 5×5×5 k-mesh, further k-points of its own for the field's response): 29 s on 16 vCPUs (AMD EPYC).", "pydefect, finite-size charge corrections, 28 runs: 2 to 3 s each on 4 vCPUs, summing to 76 s.", "Its runs, timed or not, include those on the perfect crystal, and the semilocal search for the defect's structures."]}}